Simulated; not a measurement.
{"material": "amorphous Ga₀.₉Al₀.₁O₁.₀₉N₀.₂₇ on GaN", "family": "amorphous insulators on GaN and silicon carbide", "design": {"channel": "GaN", "host": "Ga", "guest": "Al", "share": 0.1, "nitrogen": 0.2}, "what": "one periodic stack of amorphous Ga₀.₉Al₀.₁O₁.₀₉N₀.₂₇ and GaN(0001), with two interfaces", "formula": "Al6Ga171H18N137O69", "method": "Quenched from the melt with the learned potential PET-MAD, and partly relaxed in r²SCAN with the channel's inner planes held. The barriers use this stack's line-up, HSE06 edges for the channel, and dielectric-dependent PBE0 edges for the vibrating glass. The channel is two mirrored halves, whose backs are capped with hydrogen and face each other across a gap.", "check_against_measurements": {"summary": "Barriers for holes were compared with 18 photoemission values from three groups, mostly of simple oxides on GaN. A change of insulator within one group's values was 0.63 eV off, against 1.03 eV for predicting no change, but among the metal oxides alone it was hardly better than predicting no change. Barriers for electrons failed the same check (1.6 eV off, no better than no change), and oxynitrides, the interface's own dipole and the other properties are unchecked.", "properties": {"barrier for holes": {"bar": "missed, with an error in a change of 0.63 eV, where 0.5 was allowed and predicting no change gives 1.03", "least_change_taken_as_resolved": "0.65 eV"}}, "failed": {"barrier for electrons": "an error in a change of 1.63 eV, against a bar of 0.50 and 1.60 for predicting no change"}}, "known_limit": "Against 12 measured cases on GaN and SiC, ten of this method's conduction edges were within about 0.8 eV, as often high as low. MgO's was about 3 eV too low, and that of an oxide of Al and Ti 1.5 eV too high. So a change in the barrier for electrons between insulators was no better than predicting none.", "caveats": ["By our own rule, a cell is partly crystallised if its cations' strongest Bragg peak is over half a perfect crystal's. Glassy ones have 0.15 to 0.4 of it, and some lie between.", "The hybrid's gaps of these glasses can miss those of real films by about 2 eV either way. Silica's is 9.9 eV against a measured 8.9 (Afanas'ev and Stesmans, 2000), and MgO's barriers on GaN are 2.3 eV for holes and 0.1 for electrons, against a measured 1.2 and 2.8 (Supardan and colleagues, 2019)."], "against_photoemission": "This very pair wasn't compared. In the check's Ga₂O₃ on GaN, the insulator's conduction edge over the channel's valence edge is 0.38 eV below one group's measured value, and the barrier for holes is within 0.1 eV of one group's measured value. Nitrogen moves the valence edge, and this design may miss by another amount.", "quench_ps": 13.8, "partly_crystallised": false, "strongest_bragg_peak_of_the_cations": 0.221, "barriers_ev": {"electrons": 0.621, "holes": 0.28}, "r2scan_gap_at_one_k_point_ev": 0.858, "largest_force_left_ev_angstrom": 0.069, "structure_from_learned_potential": {"lattice_angstrom": [[9.567, 5.524, 0.0], [-9.567, 5.524, 0.0], [0.0, 0.0, 48.036]], "sites_fractional": [["Ga", 0.9988, 0.494, 0.5838], ["Ga", 0.1607, 0.8324, 0.586], ["Ga", 0.9957, 0.9966, 0.5849], ["Ga", 0.1706, 0.3324, 0.5835], ["Ga", 0.3333, 0.6701, 0.5849], ["Ga", 0.336, 0.1664, 0.5832], ["Ga", 0.497, 0.4989, 0.5824], ["Ga", 0.6647, 0.8342, 0.5826], ["Ga", 0.4966, 0.0005, 0.5845], ["Ga", 0.6684, 0.3346, 0.5826], ["Ga", 0.8342, 0.663, 0.5825], ["Ga", 0.8334, 0.1658, 0.583], ["N", 0.1644, 0.6661, 0.572], ["N", 0.3285, 0.9965, 0.5707], ["N", 0.1651, 0.1622, 0.5715], ["N", 0.3322, 0.5031, 0.5706], ["N", 0.499, 0.8356, 0.5705], ["N", 0.5004, 0.3349, 0.5696], ["N", 0.6661, 0.6665, 0.571], ["N", 0.8328, 0.999, 0.5705], ["N", 0.6659, 0.1644, 0.5711], ["N", 0.8356, 0.4965, 0.5693], ["N", 0.998, 0.8337, 0.5708], ["N", 0.0017, 0.3301, 0.5705], ["Ga", 0.1665, 0.667, 0.5308], ["Ga", 0.3323, 0.999, 0.5302], ["Ga", 0.1663, 0.1657, 0.5303], ["Ga", 0.333, 0.5009, 0.5299], ["Ga", 0.4995, 0.8338, 0.53], ["Ga", 0.5, 0.3335, 0.5294], ["Ga", 0.6668, 0.6666, 0.5299], ["Ga", 0.8338, 0.9999, 0.5298], ["Ga", 0.6662, 0.1659, 0.5301], ["Ga", 0.8339, 0.4993, 0.5294], ["Ga", 0.0006, 0.8339, 0.5302], ["Ga", 0.0003, 0.3333, 0.5299], ["N", 0.0, 0.5, 0.5167], ["N", 0.1667, 0.8333, 0.5167], ["N", 0.0, 0.0, 0.5167], ["N", 0.1667, 0.3333, 0.5167], ["N", 0.3333, 0.6667, 0.5167], ["N", 0.3333, 0.1667, 0.5167], ["N", 0.5, 0.5, 0.5167], ["N", 0.6667, 0.8333, 0.5167], ["N", 0.5, 0.0, 0.5167], ["N", 0.6667, 0.3333, 0.5167], ["N", 0.8333, 0.6667, 0.5167], ["N", 0.8333, 0.1667, 0.5167], ["Ga", 0.0, 0.5, 0.476], ["Ga", 0.1667, 0.8333, 0.476], ["Ga", 0.0, 0.0, 0.476], ["Ga", 0.1667, 0.3333, 0.476], ["Ga", 0.3333, 0.6667, 0.476], ["Ga", 0.3333, 0.1667, 0.476], ["Ga", 0.5, 0.5, 0.476], ["Ga", 0.6667, 0.8333, 0.476], ["Ga", 0.5, 0.0, 0.476], ["Ga", 0.6667, 0.3333, 0.476], ["Ga", 0.8333, 0.6667, 0.476], ["Ga", 0.8333, 0.1667, 0.476], ["N", 0.1667, 0.6667, 0.4626], ["N", 0.3333, 1.0, 0.4626], ["N", 0.1667, 0.1667, 0.4626], ["N", 0.3333, 0.5, 0.4626], ["N", 0.5, 0.8333, 0.4626], ["N", 0.5, 0.3333, 0.4626], ["N", 0.6667, 0.6667, 0.4626], ["N", 0.8333, 1.0, 0.4626], ["N", 0.6667, 0.1667, 0.4626], ["N", 0.8333, 0.5, 0.4626], ["N", 0.0, 0.8333, 0.4626], ["N", 1.0, 0.3333, 0.4626], ["Ga", 0.1667, 0.6667, 0.4219], ["Ga", 0.3333, 1.0, 0.4219], ["Ga", 0.1667, 0.1667, 0.4219], ["Ga", 0.3333, 0.5, 0.4219], ["Ga", 0.5, 0.8333, 0.4219], ["Ga", 0.5, 0.3333, 0.4219], ["Ga", 0.6667, 0.6667, 0.4219], ["Ga", 0.8333, 1.0, 0.4219], ["Ga", 0.6667, 0.1667, 0.4219], ["Ga", 0.8333, 0.5, 0.4219], ["Ga", 0.0, 0.8333, 0.4219], ["Ga", 1.0, 0.3333, 0.4219], ["N", 0.0, 0.5, 0.4086], ["N", 0.1667, 0.8333, 0.4086], ["N", 0.0, 0.0, 0.4086], ["N", 0.1667, 0.3333, 0.4086], ["N", 0.3333, 0.6667, 0.4086], ["N", 0.3333, 0.1667, 0.4086], ["N", 0.5, 0.5, 0.4086], ["N", 0.6667, 0.8333, 0.4086], ["N", 0.5, 0.0, 0.4086], ["N", 0.6667, 0.3333, 0.4086], ["N", 0.8333, 0.6667, 0.4086], ["N", 0.8333, 0.1667, 0.4086], ["Ga", 0.0, 0.5, 0.3678], ["Ga", 0.1667, 0.8333, 0.3678], ["Ga", 0.0, 0.0, 0.3678], ["Ga", 0.1667, 0.3333, 0.3678], ["Ga", 0.3333, 0.6667, 0.3678], ["Ga", 0.3333, 0.1667, 0.3678], ["Ga", 0.5, 0.5, 0.3678], ["Ga", 0.6667, 0.8333, 0.3678], ["Ga", 0.5, 0.0, 0.3678], ["Ga", 0.6667, 0.3333, 0.3678], ["Ga", 0.8333, 0.6667, 0.3678], ["Ga", 0.8333, 0.1667, 0.3678], ["N", 0.1667, 0.6667, 0.3545], ["N", 0.3333, 1.0, 0.3545], ["N", 0.1667, 0.1667, 0.3545], ["N", 0.3333, 0.5, 0.3545], ["N", 0.5, 0.8333, 0.3545], ["N", 0.5, 0.3333, 0.3545], ["N", 0.6667, 0.6667, 0.3545], ["N", 0.8333, 1.0, 0.3545], ["N", 0.6667, 0.1667, 0.3545], ["N", 0.8333, 0.5, 0.3545], ["N", 0.0, 0.8333, 0.3545], ["N", 1.0, 0.3333, 0.3545], ["H", 0.3333, 1.0, 0.3333], ["H", 0.1667, 0.1667, 0.3333], ["H", 0.3333, 0.5, 0.3333], ["H", 0.5, 0.8333, 0.3333], ["H", 0.6667, 0.6667, 0.3333], ["H", 0.6667, 0.1667, 0.3333], ["H", 0.8333, 0.5, 0.3333], ["H", 0.0, 0.8333, 0.3333], ["H", 1.0, 0.3333, 0.3333], ["Ga", 0.9978, 0.4914, 0.9987], ["Ga", 0.1668, 0.8317, 0.9997], ["Ga", 0.0032, 0.0031, 0.9998], ["Ga", 0.1701, 0.333, 0.0014], ["Ga", 0.338, 0.6699, 0.001], ["Ga", 0.3333, 0.1679, 0.0021], ["Ga", 0.5054, 0.5017, 0.0008], ["Ga", 0.6722, 0.8334, 0.0018], ["Ga", 0.5041, 0.0024, 0.0039], ["Ga", 0.6706, 0.3394, 0.0006], ["Ga", 0.8458, 0.6718, 0.9992], ["Ga", 0.8366, 0.1628, 0.9994], ["N", 0.167, 0.6638, 0.0118], ["N", 0.3333, 0.9989, 0.0139], ["N", 0.169, 0.1676, 0.0147], ["N", 0.3384, 0.5034, 0.0134], ["N", 0.5043, 0.8337, 0.0144], ["N", 0.5015, 0.3342, 0.0136], ["N", 0.6742, 0.6671, 0.0128], ["N", 0.8348, 0.999, 0.0143], ["N", 0.672, 0.1714, 0.0131], ["N", 0.8388, 0.5036, 0.0138], ["N", 0.0057, 0.8372, 0.0134], ["N", 0.002, 0.3281, 0.0138], ["Ga", 0.166, 0.6658, 0.0535], ["Ga", 0.3322, 0.9994, 0.0546], ["Ga", 0.1663, 0.1665, 0.0547], ["Ga", 0.3339, 0.5002, 0.0543], ["Ga", 0.5006, 0.8328, 0.0549], ["Ga", 0.5005, 0.3335, 0.0544], ["Ga", 0.6683, 0.6667, 0.054], ["Ga", 0.8341, 0.0006, 0.0544], ["Ga", 0.6687, 0.1684, 0.0542], ["Ga", 0.8346, 0.501, 0.054], ["Ga", 0.0005, 0.8339, 0.054], ["Ga", 0.0, 0.3325, 0.0541], ["N", 0.0, 0.5, 0.0674], ["N", 0.1667, 0.8333, 0.0674], ["N", 0.0, 0.0, 0.0674], ["N", 0.1667, 0.3333, 0.0674], ["N", 0.3333, 0.6667, 0.0674], ["N", 0.3333, 0.1667, 0.0674], ["N", 0.5, 0.5, 0.0674], ["N", 0.6667, 0.8333, 0.0674], ["N", 0.5, 0.0, 0.0674], ["N", 0.6667, 0.3333, 0.0674], ["N", 0.8333, 0.6667, 0.0674], ["N", 0.8333, 0.1667, 0.0674], ["Ga", 0.0, 0.5, 0.1081], ["Ga", 0.1667, 0.8333, 0.1081], ["Ga", 0.0, 0.0, 0.1081], ["Ga", 0.1667, 0.3333, 0.1081], ["Ga", 0.3333, 0.6667, 0.1081], ["Ga", 0.3333, 0.1667, 0.1081], ["Ga", 0.5, 0.5, 0.1081], ["Ga", 0.6667, 0.8333, 0.1081], ["Ga", 0.5, 0.0, 0.1081], ["Ga", 0.6667, 0.3333, 0.1081], ["Ga", 0.8333, 0.6667, 0.1081], ["Ga", 0.8333, 0.1667, 0.1081], ["N", 0.1667, 0.6667, 0.1215], ["N", 0.3333, 1.0, 0.1215], ["N", 0.1667, 0.1667, 0.1215], ["N", 0.3333, 0.5, 0.1215], ["N", 0.5, 0.8333, 0.1215], ["N", 0.5, 0.3333, 0.1215], ["N", 0.6667, 0.6667, 0.1215], ["N", 0.8333, 1.0, 0.1215], ["N", 0.6667, 0.1667, 0.1215], ["N", 0.8333, 0.5, 0.1215], ["N", 0.0, 0.8333, 0.1215], ["N", 1.0, 0.3333, 0.1215], ["Ga", 0.1667, 0.6667, 0.1622], ["Ga", 0.3333, 1.0, 0.1622], ["Ga", 0.1667, 0.1667, 0.1622], ["Ga", 0.3333, 0.5, 0.1622], ["Ga", 0.5, 0.8333, 0.1622], ["Ga", 0.5, 0.3333, 0.1622], ["Ga", 0.6667, 0.6667, 0.1622], ["Ga", 0.8333, 1.0, 0.1622], ["Ga", 0.6667, 0.1667, 0.1622], ["Ga", 0.8333, 0.5, 0.1622], ["Ga", 0.0, 0.8333, 0.1622], ["Ga", 1.0, 0.3333, 0.1622], ["N", 0.0, 0.5, 0.1755], ["N", 0.1667, 0.8333, 0.1755], ["N", 0.0, 0.0, 0.1755], ["N", 0.1667, 0.3333, 0.1755], ["N", 0.3333, 0.6667, 0.1755], ["N", 0.3333, 0.1667, 0.1755], ["N", 0.5, 0.5, 0.1755], ["N", 0.6667, 0.8333, 0.1755], ["N", 0.5, 0.0, 0.1755], ["N", 0.6667, 0.3333, 0.1755], ["N", 0.8333, 0.6667, 0.1755], ["N", 0.8333, 0.1667, 0.1755], ["Ga", 0.0, 0.5, 0.2163], ["Ga", 0.1667, 0.8333, 0.2163], ["Ga", 0.0, 0.0, 0.2163], ["Ga", 0.1667, 0.3333, 0.2163], ["Ga", 0.3333, 0.6667, 0.2163], ["Ga", 0.3333, 0.1667, 0.2163], ["Ga", 0.5, 0.5, 0.2163], ["Ga", 0.6667, 0.8333, 0.2163], ["Ga", 0.5, 0.0, 0.2163], ["Ga", 0.6667, 0.3333, 0.2163], ["Ga", 0.8333, 0.6667, 0.2163], ["Ga", 0.8333, 0.1667, 0.2163], ["N", 0.1667, 0.6667, 0.2296], ["N", 0.3333, 1.0, 0.2296], ["N", 0.1667, 0.1667, 0.2296], ["N", 0.3333, 0.5, 0.2296], ["N", 0.5, 0.8333, 0.2296], ["N", 0.5, 0.3333, 0.2296], ["N", 0.6667, 0.6667, 0.2296], ["N", 0.8333, 1.0, 0.2296], ["N", 0.6667, 0.1667, 0.2296], ["N", 0.8333, 0.5, 0.2296], ["N", 0.0, 0.8333, 0.2296], ["N", 1.0, 0.3333, 0.2296], ["H", 0.3333, 1.0, 0.2508], ["H", 0.1667, 0.1667, 0.2508], ["H", 0.3333, 0.5, 0.2508], ["H", 0.5, 0.8333, 0.2508], ["H", 0.6667, 0.6667, 0.2508], ["H", 0.6667, 0.1667, 0.2508], ["H", 0.8333, 0.5, 0.2508], ["H", 0.0, 0.8333, 0.2508], ["H", 1.0, 0.3333, 0.2508], ["Al", 0.5175, 0.8504, 0.9505], ["O", 0.1917, 0.1235, 0.6621], ["O", 0.8329, 0.5339, 0.6669], ["Ga", 0.9068, 0.0981, 0.8255], ["O", 1.0, 0.8183, 0.677], ["N", 0.8092, 0.4903, 0.8043], ["O", 0.09, 0.4185, 0.8779], ["Ga", 0.635, 0.8305, 0.6928], ["Ga", 0.449, 0.0506, 0.841], ["Ga", 0.1652, 0.1652, 0.9465], ["O", 0.7121, 0.6422, 0.7607], ["Ga", 0.7398, 0.2747, 0.8103], ["O", 0.5309, 0.1771, 0.7214], ["Ga", 0.2643, 0.0586, 0.8939], ["O", 0.1671, 0.2308, 0.7225], ["N", 0.7533, 0.2818, 0.911], ["O", 0.0869, 0.5839, 0.8304], ["Al", 0.321, 0.2893, 0.7763], ["Ga", 0.5294, 0.1919, 0.7604], ["Al", 0.8169, 0.9939, 0.6373], ["Ga", 0.1378, 0.7897, 0.6941], ["O", 0.6817, 0.3636, 0.9624], ["O", 0.6908, 0.1856, 0.7732], ["O", 0.7713, 0.9989, 0.6733], ["Ga", 0.4151, 0.4707, 0.8318], ["Ga", 0.0045, 0.6, 0.7964], ["N", 0.8798, 0.2546, 0.8267], ["O", 0.7646, 0.7891, 0.7091], ["O", 0.6717, 0.6531, 0.6585], ["O", 0.3799, 0.6811, 0.9617], ["N", 0.1459, 0.8208, 0.6262], ["Ga", 0.9896, 0.6242, 0.6404], ["Ga", 0.1611, 0.6915, 0.748], ["Ga", 0.2611, 0.5529, 0.7834], ["Ga", 0.8548, 0.1708, 0.6954], ["Ga", 0.972, 0.4065, 0.8491], ["O", 0.1624, 0.4891, 0.7113], ["N", 0.1272, 0.778, 0.7802], ["O", 0.3669, 0.7067, 0.6232], ["Ga", 0.7975, 0.6655, 0.6866], ["O", 0.5767, 0.1456, 0.6716], ["O", 0.8402, 0.6275, 0.6193], ["N", 0.345, 0.7308, 0.7642], ["Ga", 0.1652, 0.5804, 0.901], ["Ga", 0.4644, 0.0128, 0.6997], ["N", 0.5093, 0.3613, 0.7649], ["Al", 0.5184, 0.1877, 0.6395], ["Ga", 0.0079, 0.0202, 0.8884], ["Ga", 0.5064, 0.7776, 0.7444], ["O", 0.2168, 0.3419, 0.9636], ["O", 0.2435, 0.3945, 0.7663], ["O", 0.1744, 0.3291, 0.6222], ["O", 0.6017, 0.7461, 0.8721], ["Al", 0.7952, 0.8091, 0.746], ["Ga", 0.7426, 0.7257, 0.8926], ["Ga", 0.8372, 0.9862, 0.9453], ["Ga", 0.1556, 0.2312, 0.6853], ["O", 0.4738, 0.0142, 0.6229], ["Ga", 0.3413, 0.005, 0.9505], ["N", 0.0197, 0.6052, 0.912], ["N", 0.0023, 0.024, 0.9616], ["O", 0.8372, 0.4591, 0.8615], ["O", 0.1767, 0.8411, 0.9598], ["N", 0.4806, 0.6123, 0.726], ["O", 0.5617, 0.2098, 0.8208], ["Ga", 0.6785, 0.4962, 0.6411], ["Ga", 0.8202, 0.3086, 0.9468], ["Ga", 0.2307, 0.1784, 0.8431], ["O", 0.0227, 0.6351, 0.7206], ["N", 0.0389, 0.1039, 0.8525], ["O", 0.8653, 0.1615, 0.622], ["O", 0.696, 0.8926, 0.7561], ["N", 0.3895, 0.8721, 0.8251], ["Ga", 0.0302, 0.0959, 0.7515], ["O", 0.5257, 0.3399, 0.6612], ["Ga", 0.1013, 0.3524, 0.7389], ["O", 0.1951, 0.1179, 0.7679], ["N", 0.7177, 0.5621, 0.9085], ["Ga", 0.6426, 0.3175, 0.6934], ["Ga", 0.8303, 0.476, 0.8998], ["O", 0.661, 0.3305, 0.6206], ["Ga", 0.3527, 0.552, 0.697], ["O", 0.8605, 0.6755, 0.9601], ["O", 0.5187, 0.5136, 0.9611], ["O", 0.6784, 0.4904, 0.7093], ["Ga", 0.2763, 0.6971, 0.8393], ["Ga", 0.1707, 0.9428, 0.7588], ["Ga", 0.7721, 0.553, 0.8405], ["O", 0.9789, 0.4431, 0.9627], ["O", 0.3321, 0.3688, 0.8629], ["O", 0.9769, 0.9094, 0.7477], ["O", 0.5563, 0.9162, 0.9169], ["O", 0.3085, 0.4023, 0.6736], ["O", 0.3746, 0.0292, 0.7714], ["Ga", 0.5953, 0.1138, 0.9036], ["Ga", 0.2072, 0.3469, 0.8896], ["O", 0.3155, 0.712, 0.8775], ["Ga", 0.6943, 0.7623, 0.8364], ["O", 0.0107, 0.2607, 0.6706], ["O", 0.7459, 0.9261, 0.8218], ["O", 0.2831, 0.5053, 0.9142], ["O", 0.6663, 0.8493, 0.6219], ["Ga", 0.0272, 0.7517, 0.9328], ["N", 0.6088, 0.5671, 0.8234], ["O", 0.5489, 0.9125, 0.7141], ["O", 0.8088, 0.1395, 0.9604], ["O", 0.9382, 0.1107, 0.7844], ["O", 0.3164, 0.1483, 0.9633], ["O", 0.0878, 0.9079, 0.9069], ["O", 0.469, 0.7123, 0.6732], ["O", 0.6694, 0.851, 0.9625], ["O", 0.8354, 0.9179, 0.9078], ["O", 0.327, 0.5711, 0.8196], ["O", 0.2346, 0.8868, 0.7262], ["Ga", 0.9974, 0.4944, 0.6961], ["O", 0.3186, 0.8961, 0.6755], ["O", 0.3673, 0.1899, 0.6212], ["O", 0.9997, 0.4651, 0.6229], ["Ga", 0.3543, 0.5089, 0.9483], ["O", 0.478, 0.9736, 0.9656], ["O", 0.1072, 0.6288, 0.6698], ["O", 0.8262, 0.7299, 0.8571], ["O", 0.5563, 0.0227, 0.8698], ["Al", 0.0185, 0.3187, 0.6352], ["Ga", 0.3267, 0.8431, 0.6389], ["Ga", 0.6563, 0.505, 0.7888], ["N", 0.1736, 0.1779, 0.9072], ["O", 0.9609, 0.9721, 0.6248], ["Ga", 0.5094, 0.8422, 0.881], ["Ga", 0.348, 0.3236, 0.6424], ["Ga", 0.334, 0.8656, 0.7895], ["Ga", 0.6857, 0.523, 0.9459], ["Ga", 0.5674, 0.5092, 0.7358], ["O", 0.8283, 0.3264, 0.6964], ["O", 0.4067, 0.0626, 0.9154], ["O", 0.0793, 0.5089, 0.7702], ["N", 0.3112, 0.0804, 0.8573], ["Ga", 0.7859, 0.0928, 0.7638], ["N", 0.9155, 0.176, 0.7331], ["Ga", 0.5267, 0.6776, 0.6392], ["O", 0.3176, 0.2993, 0.8124], ["O", 0.4847, 0.5022, 0.6218], ["Ga", 0.0888, 0.9434, 0.6468]]}, "structure_after_r2scan": {"lattice_angstrom": [[9.567, 5.524, 0.0], [-9.567, 5.524, 0.0], [0.0, 0.0, 48.036]], "sites_fractional": [["Ga", 0.9986, 0.4937, 0.5837], ["Ga", 0.1611, 0.8331, 0.5857], ["Ga", 0.9954, 0.9965, 0.5851], ["Ga", 0.17, 0.3322, 0.5837], ["Ga", 0.333, 0.6694, 0.585], ["Ga", 0.3364, 0.1661, 0.5836], ["Ga", 0.4959, 0.4979, 0.5828], ["Ga", 0.6645, 0.8336, 0.5829], ["Ga", 0.4973, 0.0001, 0.5846], ["Ga", 0.6686, 0.3338, 0.583], ["Ga", 0.8338, 0.6621, 0.5826], ["Ga", 0.8332, 0.1654, 0.583], ["N", 0.1643, 0.666, 0.5718], ["N", 0.3297, 0.997, 0.5706], ["N", 0.1655, 0.1621, 0.5716], ["N", 0.3316, 0.5025, 0.5705], ["N", 0.4994, 0.8353, 0.5704], ["N", 0.5009, 0.3348, 0.5699], ["N", 0.6657, 0.6657, 0.5712], ["N", 0.8326, 0.9985, 0.5705], ["N", 0.666, 0.1641, 0.571], ["N", 0.8351, 0.4955, 0.5692], ["N", 0.9972, 0.8335, 0.5707], ["N", 0.0012, 0.3297, 0.5703], ["Ga", 0.1665, 0.667, 0.5308], ["Ga", 0.3326, 0.9992, 0.5303], ["Ga", 0.1664, 0.1657, 0.5305], ["Ga", 0.3329, 0.5008, 0.53], ["Ga", 0.4996, 0.8338, 0.5301], ["Ga", 0.5002, 0.3336, 0.5297], ["Ga", 0.6666, 0.6665, 0.5301], ["Ga", 0.8338, 0.9998, 0.5299], ["Ga", 0.6662, 0.166, 0.5302], ["Ga", 0.8338, 0.4991, 0.5294], ["Ga", 0.0004, 0.8339, 0.5302], ["Ga", 0.0004, 0.3333, 0.5299], ["N", 0.0, 0.5, 0.5167], ["N", 0.1667, 0.8333, 0.5167], ["N", 0.0, 0.0, 0.5167], ["N", 0.1667, 0.3333, 0.5167], ["N", 0.3333, 0.6667, 0.5167], ["N", 0.3333, 0.1667, 0.5167], ["N", 0.5, 0.5, 0.5167], ["N", 0.6667, 0.8333, 0.5167], ["N", 0.5, 0.0, 0.5167], ["N", 0.6667, 0.3333, 0.5167], ["N", 0.8333, 0.6667, 0.5167], ["N", 0.8333, 0.1667, 0.5167], ["Ga", 0.0, 0.5, 0.476], ["Ga", 0.1667, 0.8333, 0.476], ["Ga", 0.0, 0.0, 0.476], ["Ga", 0.1667, 0.3333, 0.476], ["Ga", 0.3333, 0.6667, 0.476], ["Ga", 0.3333, 0.1667, 0.476], ["Ga", 0.5, 0.5, 0.476], ["Ga", 0.6667, 0.8333, 0.476], ["Ga", 0.5, 0.0, 0.476], ["Ga", 0.6667, 0.3333, 0.476], ["Ga", 0.8333, 0.6667, 0.476], ["Ga", 0.8333, 0.1667, 0.476], ["N", 0.1667, 0.6667, 0.4626], ["N", 0.3333, 1.0, 0.4626], ["N", 0.1667, 0.1667, 0.4626], ["N", 0.3333, 0.5, 0.4626], ["N", 0.5, 0.8333, 0.4626], ["N", 0.5, 0.3333, 0.4626], ["N", 0.6667, 0.6667, 0.4626], ["N", 0.8333, 1.0, 0.4626], ["N", 0.6667, 0.1667, 0.4626], ["N", 0.8333, 0.5, 0.4626], ["N", 0.0, 0.8333, 0.4626], ["N", 1.0, 0.3333, 0.4626], ["Ga", 0.1667, 0.6667, 0.4219], ["Ga", 0.3333, 1.0, 0.4219], ["Ga", 0.1667, 0.1667, 0.4219], ["Ga", 0.3333, 0.5, 0.4219], ["Ga", 0.5, 0.8333, 0.4219], ["Ga", 0.5, 0.3333, 0.4219], ["Ga", 0.6667, 0.6667, 0.4219], ["Ga", 0.8333, 1.0, 0.4219], ["Ga", 0.6667, 0.1667, 0.4219], ["Ga", 0.8333, 0.5, 0.4219], ["Ga", 0.0, 0.8333, 0.4219], ["Ga", 1.0, 0.3333, 0.4219], ["N", 0.0, 0.5, 0.4086], ["N", 0.1667, 0.8333, 0.4086], ["N", 0.0, 0.0, 0.4086], ["N", 0.1667, 0.3333, 0.4086], ["N", 0.3333, 0.6667, 0.4086], ["N", 0.3333, 0.1667, 0.4086], ["N", 0.5, 0.5, 0.4086], ["N", 0.6667, 0.8333, 0.4086], ["N", 0.5, 0.0, 0.4086], ["N", 0.6667, 0.3333, 0.4086], ["N", 0.8333, 0.6667, 0.4086], ["N", 0.8333, 0.1667, 0.4086], ["Ga", 0.0, 0.5, 0.3678], ["Ga", 0.1667, 0.8333, 0.3678], ["Ga", 0.0, 0.0, 0.3678], ["Ga", 0.1667, 0.3333, 0.3678], ["Ga", 0.3333, 0.6667, 0.3678], ["Ga", 0.3333, 0.1667, 0.3678], ["Ga", 0.5, 0.5, 0.3678], ["Ga", 0.6667, 0.8333, 0.3678], ["Ga", 0.5, 0.0, 0.3678], ["Ga", 0.6667, 0.3333, 0.3678], ["Ga", 0.8333, 0.6667, 0.3678], ["Ga", 0.8333, 0.1667, 0.3678], ["N", 0.1667, 0.6667, 0.3545], ["N", 0.3333, 1.0, 0.3545], ["N", 0.1667, 0.1667, 0.3545], ["N", 0.3333, 0.5, 0.3545], ["N", 0.5, 0.8333, 0.3545], ["N", 0.5, 0.3333, 0.3545], ["N", 0.6667, 0.6667, 0.3545], ["N", 0.8333, 1.0, 0.3545], ["N", 0.6667, 0.1667, 0.3545], ["N", 0.8333, 0.5, 0.3545], ["N", 0.0, 0.8333, 0.3545], ["N", 1.0, 0.3333, 0.3545], ["H", 0.3333, 1.0, 0.3333], ["H", 0.1667, 0.1667, 0.3333], ["H", 0.3333, 0.5, 0.3333], ["H", 0.5, 0.8333, 0.3333], ["H", 0.6667, 0.6667, 0.3333], ["H", 0.6667, 0.1667, 0.3333], ["H", 0.8333, 0.5, 0.3333], ["H", 0.0, 0.8333, 0.3333], ["H", 1.0, 0.3333, 0.3333], ["Ga", 0.995, 0.492, 0.9986], ["Ga", 0.1643, 0.8325, 0.9991], ["Ga", 0.0002, 0.0041, 0.9994], ["Ga", 0.1679, 0.3336, 0.0011], ["Ga", 0.3356, 0.6706, 0.0007], ["Ga", 0.3306, 0.1683, 0.0016], ["Ga", 0.5023, 0.5024, 0.0002], ["Ga", 0.6691, 0.8345, 0.0012], ["Ga", 0.5014, 0.0035, 0.0033], ["Ga", 0.6685, 0.3413, 0.0003], ["Ga", 0.8429, 0.6726, 0.9988], ["Ga", 0.8343, 0.1643, 0.9988], ["N", 0.1649, 0.6648, 0.0117], ["N", 0.331, 0.9996, 0.0137], ["N", 0.1668, 0.1682, 0.0146], ["N", 0.3363, 0.5043, 0.0133], ["N", 0.5019, 0.8349, 0.0143], ["N", 0.4989, 0.3351, 0.0134], ["N", 0.6713, 0.668, 0.0125], ["N", 0.8319, 1.0, 0.0141], ["N", 0.6697, 0.1726, 0.0129], ["N", 0.8367, 0.5049, 0.0138], ["N", 0.0035, 0.8379, 0.0132], ["N", 0.0, 0.3287, 0.0137], ["Ga", 0.1656, 0.666, 0.0532], ["Ga", 0.332, 0.9995, 0.0543], ["Ga", 0.166, 0.1665, 0.0544], ["Ga", 0.3337, 0.5003, 0.0541], ["Ga", 0.5005, 0.833, 0.0546], ["Ga", 0.5001, 0.3336, 0.0541], ["Ga", 0.6681, 0.6669, 0.0536], ["Ga", 0.8337, 0.0007, 0.0541], ["Ga", 0.6685, 0.1685, 0.0538], ["Ga", 0.8344, 0.5013, 0.0538], ["Ga", 0.0002, 0.834, 0.0536], ["Ga", 0.9997, 0.3324, 0.0539], ["N", 0.0, 0.5, 0.0674], ["N", 0.1667, 0.8333, 0.0674], ["N", 0.0, 0.0, 0.0674], ["N", 0.1667, 0.3333, 0.0674], ["N", 0.3333, 0.6667, 0.0674], ["N", 0.3333, 0.1667, 0.0674], ["N", 0.5, 0.5, 0.0674], ["N", 0.6667, 0.8333, 0.0674], ["N", 0.5, 0.0, 0.0674], ["N", 0.6667, 0.3333, 0.0674], ["N", 0.8333, 0.6667, 0.0674], ["N", 0.8333, 0.1667, 0.0674], ["Ga", 0.0, 0.5, 0.1081], ["Ga", 0.1667, 0.8333, 0.1081], ["Ga", 0.0, 0.0, 0.1081], ["Ga", 0.1667, 0.3333, 0.1081], ["Ga", 0.3333, 0.6667, 0.1081], ["Ga", 0.3333, 0.1667, 0.1081], ["Ga", 0.5, 0.5, 0.1081], ["Ga", 0.6667, 0.8333, 0.1081], ["Ga", 0.5, 0.0, 0.1081], ["Ga", 0.6667, 0.3333, 0.1081], ["Ga", 0.8333, 0.6667, 0.1081], ["Ga", 0.8333, 0.1667, 0.1081], ["N", 0.1667, 0.6667, 0.1215], ["N", 0.3333, 1.0, 0.1215], ["N", 0.1667, 0.1667, 0.1215], ["N", 0.3333, 0.5, 0.1215], ["N", 0.5, 0.8333, 0.1215], ["N", 0.5, 0.3333, 0.1215], ["N", 0.6667, 0.6667, 0.1215], ["N", 0.8333, 1.0, 0.1215], ["N", 0.6667, 0.1667, 0.1215], ["N", 0.8333, 0.5, 0.1215], ["N", 0.0, 0.8333, 0.1215], ["N", 1.0, 0.3333, 0.1215], ["Ga", 0.1667, 0.6667, 0.1622], ["Ga", 0.3333, 1.0, 0.1622], ["Ga", 0.1667, 0.1667, 0.1622], ["Ga", 0.3333, 0.5, 0.1622], ["Ga", 0.5, 0.8333, 0.1622], ["Ga", 0.5, 0.3333, 0.1622], ["Ga", 0.6667, 0.6667, 0.1622], ["Ga", 0.8333, 1.0, 0.1622], ["Ga", 0.6667, 0.1667, 0.1622], ["Ga", 0.8333, 0.5, 0.1622], ["Ga", 0.0, 0.8333, 0.1622], ["Ga", 1.0, 0.3333, 0.1622], ["N", 0.0, 0.5, 0.1755], ["N", 0.1667, 0.8333, 0.1755], ["N", 0.0, 0.0, 0.1755], ["N", 0.1667, 0.3333, 0.1755], ["N", 0.3333, 0.6667, 0.1755], ["N", 0.3333, 0.1667, 0.1755], ["N", 0.5, 0.5, 0.1755], ["N", 0.6667, 0.8333, 0.1755], ["N", 0.5, 0.0, 0.1755], ["N", 0.6667, 0.3333, 0.1755], ["N", 0.8333, 0.6667, 0.1755], ["N", 0.8333, 0.1667, 0.1755], ["Ga", 0.0, 0.5, 0.2163], ["Ga", 0.1667, 0.8333, 0.2163], ["Ga", 0.0, 0.0, 0.2163], ["Ga", 0.1667, 0.3333, 0.2163], ["Ga", 0.3333, 0.6667, 0.2163], ["Ga", 0.3333, 0.1667, 0.2163], ["Ga", 0.5, 0.5, 0.2163], ["Ga", 0.6667, 0.8333, 0.2163], ["Ga", 0.5, 0.0, 0.2163], ["Ga", 0.6667, 0.3333, 0.2163], ["Ga", 0.8333, 0.6667, 0.2163], ["Ga", 0.8333, 0.1667, 0.2163], ["N", 0.1667, 0.6667, 0.2296], ["N", 0.3333, 1.0, 0.2296], ["N", 0.1667, 0.1667, 0.2296], ["N", 0.3333, 0.5, 0.2296], ["N", 0.5, 0.8333, 0.2296], ["N", 0.5, 0.3333, 0.2296], ["N", 0.6667, 0.6667, 0.2296], ["N", 0.8333, 1.0, 0.2296], ["N", 0.6667, 0.1667, 0.2296], ["N", 0.8333, 0.5, 0.2296], ["N", 0.0, 0.8333, 0.2296], ["N", 1.0, 0.3333, 0.2296], ["H", 0.3333, 1.0, 0.2508], ["H", 0.1667, 0.1667, 0.2508], ["H", 0.3333, 0.5, 0.2508], ["H", 0.5, 0.8333, 0.2508], ["H", 0.6667, 0.6667, 0.2508], ["H", 0.6667, 0.1667, 0.2508], ["H", 0.8333, 0.5, 0.2508], ["H", 0.0, 0.8333, 0.2508], ["H", 1.0, 0.3333, 0.2508], ["Al", 0.5108, 0.8512, 0.9496], ["O", 0.193, 0.1279, 0.6621], ["O", 0.8416, 0.5416, 0.6673], ["Ga", 0.8984, 0.1, 0.825], ["O", 0.9992, 0.8238, 0.6765], ["N", 0.8008, 0.492, 0.8037], ["O", 0.0816, 0.422, 0.8771], ["Ga", 0.6288, 0.837, 0.693], ["Ga", 0.4387, 0.0531, 0.84], ["Ga", 0.1587, 0.1663, 0.9458], ["O", 0.7068, 0.6432, 0.7598], ["Ga", 0.732, 0.2765, 0.8096], ["O", 0.5235, 0.1787, 0.7226], ["Ga", 0.2563, 0.0617, 0.8931], ["O", 0.1585, 0.2327, 0.7222], ["N", 0.7467, 0.2842, 0.9105], ["O", 0.0787, 0.5846, 0.8289], ["Al", 0.3133, 0.2903, 0.7758], ["Ga", 0.5223, 0.1935, 0.7618], ["Al", 0.8154, 0.9946, 0.6376], ["Ga", 0.1378, 0.7949, 0.6931], ["O", 0.677, 0.3676, 0.9623], ["O", 0.685, 0.1863, 0.7729], ["O", 0.7665, 0.0007, 0.6732], ["Ga", 0.4082, 0.4729, 0.8315], ["Ga", 0.9948, 0.6006, 0.7952], ["N", 0.8696, 0.255, 0.8266], ["O", 0.7566, 0.7891, 0.7083], ["O", 0.6724, 0.6477, 0.6574], ["O", 0.3752, 0.6817, 0.9615], ["N", 0.1469, 0.8242, 0.6257], ["Ga", 0.9949, 0.63, 0.6399], ["Ga", 0.153, 0.6816, 0.7473], ["Ga", 0.2527, 0.5502, 0.7834], ["Ga", 0.8501, 0.1734, 0.6953], ["Ga", 0.9632, 0.409, 0.8482], ["O", 0.1537, 0.4912, 0.7109], ["N", 0.1196, 0.7761, 0.7779], ["O", 0.3657, 0.7069, 0.6229], ["Ga", 0.795, 0.6681, 0.6865], ["O", 0.5649, 0.1407, 0.6729], ["O", 0.8417, 0.6239, 0.619], ["N", 0.3363, 0.7273, 0.7639], ["Ga", 0.1565, 0.5825, 0.9003], ["Ga", 0.4447, 0.0092, 0.7021], ["N", 0.5025, 0.3632, 0.7646], ["Al", 0.5171, 0.1845, 0.6401], ["Ga", 0.9997, 0.0223, 0.8877], ["Ga", 0.4993, 0.7752, 0.7445], ["O", 0.2127, 0.3431, 0.9634], ["O", 0.2348, 0.3938, 0.7658], ["O", 0.17, 0.3275, 0.6221], ["O", 0.5925, 0.7486, 0.8716], ["Al", 0.79, 0.8105, 0.7453], ["Ga", 0.7341, 0.7284, 0.8919], ["Ga", 0.8314, 0.9887, 0.9447], ["Ga", 0.1514, 0.2334, 0.6851], ["O", 0.4758, 0.0143, 0.6228], ["Ga", 0.3338, 0.0044, 0.9495], ["N", 0.0106, 0.6053, 0.912], ["N", 0.9961, 0.0266, 0.9614], ["O", 0.8305, 0.4637, 0.861], ["O", 0.1697, 0.8417, 0.9594], ["N", 0.4726, 0.6107, 0.7259], ["O", 0.5508, 0.2099, 0.8187], ["Ga", 0.6845, 0.4929, 0.6418], ["Ga", 0.8133, 0.311, 0.9462], ["Ga", 0.2228, 0.1827, 0.8425], ["O", 0.022, 0.6436, 0.7193], ["N", 0.0308, 0.1073, 0.852], ["O", 0.8632, 0.1613, 0.6218], ["O", 0.6899, 0.8926, 0.7556], ["N", 0.3801, 0.8736, 0.8247], ["Ga", 0.0249, 0.0973, 0.7509], ["O", 0.5262, 0.3405, 0.6612], ["Ga", 0.0907, 0.355, 0.7389], ["O", 0.1899, 0.1185, 0.7672], ["N", 0.7101, 0.5648, 0.9079], ["Ga", 0.6338, 0.3119, 0.6947], ["Ga", 0.8229, 0.4786, 0.8992], ["O", 0.6619, 0.327, 0.6211], ["Ga", 0.3454, 0.5527, 0.6969], ["O", 0.8544, 0.6783, 0.9599], ["O", 0.5129, 0.5153, 0.9606], ["O", 0.6748, 0.4908, 0.7086], ["Ga", 0.2672, 0.6983, 0.8387], ["Ga", 0.1682, 0.945, 0.7572], ["Ga", 0.7653, 0.5568, 0.8398], ["O", 0.9718, 0.4422, 0.9627], ["O", 0.3246, 0.3723, 0.8626], ["O", 0.9721, 0.9109, 0.7464], ["O", 0.5457, 0.9163, 0.9161], ["O", 0.3056, 0.4032, 0.6737], ["O", 0.3674, 0.0267, 0.7708], ["Ga", 0.5876, 0.116, 0.903], ["Ga", 0.1967, 0.3483, 0.8888], ["O", 0.3055, 0.7152, 0.877], ["Ga", 0.6852, 0.7643, 0.836], ["O", 0.0055, 0.2599, 0.6703], ["O", 0.7362, 0.9288, 0.8218], ["O", 0.273, 0.5059, 0.9138], ["O", 0.6669, 0.8479, 0.622], ["Ga", 0.0194, 0.7541, 0.932], ["N", 0.6021, 0.5699, 0.823], ["O", 0.5361, 0.9097, 0.7145], ["O", 0.803, 0.1416, 0.96], ["O", 0.9318, 0.1102, 0.784], ["O", 0.3085, 0.1464, 0.9631], ["O", 0.0804, 0.9094, 0.9066], ["O", 0.4687, 0.7115, 0.6728], ["O", 0.6633, 0.8539, 0.9621], ["O", 0.8278, 0.9213, 0.9074], ["O", 0.3195, 0.5728, 0.8195], ["O", 0.2422, 0.9053, 0.7235], ["Ga", 0.9875, 0.4996, 0.6946], ["O", 0.3156, 0.897, 0.6743], ["O", 0.3679, 0.1889, 0.6215], ["O", 0.9996, 0.466, 0.6227], ["Ga", 0.3476, 0.5094, 0.9475], ["O", 0.4702, 0.9729, 0.9651], ["O", 0.11, 0.6327, 0.6692], ["O", 0.8181, 0.7335, 0.8567], ["O", 0.5466, 0.0265, 0.8691], ["Al", 0.0161, 0.3189, 0.6352], ["Ga", 0.3271, 0.843, 0.6386], ["Ga", 0.6481, 0.5076, 0.7883], ["N", 0.1644, 0.1798, 0.9067], ["O", 0.9606, 0.9741, 0.6248], ["Ga", 0.4997, 0.8455, 0.8797], ["Ga", 0.3506, 0.3232, 0.6434], ["Ga", 0.325, 0.863, 0.7888], ["Ga", 0.6801, 0.5259, 0.9453], ["Ga", 0.5624, 0.5095, 0.7351], ["O", 0.8218, 0.3276, 0.6958], ["O", 0.3992, 0.0663, 0.9148], ["O", 0.0698, 0.5038, 0.7689], ["N", 0.3033, 0.0843, 0.8566], ["Ga", 0.7796, 0.093, 0.7636], ["N", 0.9081, 0.177, 0.7328], ["Ga", 0.5286, 0.6748, 0.6397], ["O", 0.31, 0.3023, 0.8119], ["O", 0.4781, 0.4999, 0.6217], ["Ga", 0.0912, 0.9477, 0.6466]]}, "definitions": "The barrier for holes is the channel's valence edge less the insulator's, and that for electrons is the insulator's conduction edge less the channel's. By our own rule, the glass's valence edge passes over one filled level for every 20 anions, which in oxides usually puts it 0.2 to 0.7 eV under the highest, and with nitrogen can put it further. Its conduction edge passes over up to as many empty levels that are spread over fewer than ten atoms.", "run_times": ["r²SCAN and HSE06 on the channel's crystal (4 atoms): 11 s on 16 vCPUs (Intel Xeon).", "melt, quench and vibrations of the glass with PET-MAD, 6 runs (123 atoms): 2,472 to 3,175 s each on 4 vCPUs (AMD EPYC).", "r²SCAN relaxation of the glass in the DFT code, 6 runs (123 atoms): 132 to 253 s each on 16 vCPUs (AMD EPYC, Intel Xeon).", "levels of the glass in the DFT code, once with HSE06 and twice with dielectric-dependent PBE0, 6 runs (123 atoms): 309 to 691 s each on 16 vCPUs (AMD EPYC, Intel Xeon).", "melt and quench of the insulator on the channel with PET-MAD, 10 runs (311 atoms): 1,195 to 1,805 s each on 16 vCPUs (AMD EPYC, Intel Xeon).", "r²SCAN relaxation of the stack in the DFT code, 10 runs (401 atoms): 343 to 696 s each on 16 vCPUs (AMD EPYC, Intel Xeon)."]}